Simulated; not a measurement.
{"subject": "A step of wet etching: the Si–Si bond of SiF₃–SiF₃, attacked in water by OH⁻, with 3 further water molecules", "context": "The cluster is a free molecule that stands for one site of silicon, with no lattice to hold it. The etchant is met in TMAH, KOH and ammonia baths. Clusters and etchants are crossed systematically, so this needn't be a workable etch, and one step's rate isn't a film's etch rate.", "cluster_smiles": "F[Si:1](F)(F)[Si:2](F)(F)F", "etchant_smiles": "[OH-:3]", "numbered_atoms": "1 is the centre, 2 leaves it, and 3 or an atom like it attacks. Protons on N, O, S and halogens are free to move, so the names are of the starting forms.", "total_charge": -1, "method": {"search": "A learned potential (OrbMol-v2), with a correction for the solvent that we fitted to DFT, searched at random for the complexes, intermediates and saddles, with protons passing directly or by way of the other molecules. It kept only paths on which the named etchant breaks the named bond, though a water may bind the centre too, and which leave the cluster's other bonds whole. So an attack by another of the molecules, on another bond or on a capping group may be faster. Most of that search ran on a quicker network that we taught to copy the potential, which then refined the lowest. All structures are closed shells, so no path by way of radicals, or of the solid's own electrons and holes, was searched.", "structures_and_vibrations": "B3LYP-D4 in PySCF, in a C-PCM continuum of water with SMD's radii (but at least 2 Å for metals), then converged the lowest candidates, followed each saddle downhill to both its ends by relaxations in short steps, and gave the vibrations, by differences of its forces. Its basis is def2-SVP on H to F, and def2-TZVP on heavier atoms without the main groups' f functions, with diffuse functions on N, chalcogens and halogens. Every structure, vibration and energy here is from DFT or beyond. ", "energies": "Final energies are single points by PySCF, in the def2-TZVPD basis with density fitting, in SMD's continuum of water at 25 °C, with SMD18's radii for Br and I and at least 2 Å for each metal. Elements past Kr have def2's scalar-relativistic core potentials, and there is no other relativity, no spin–orbit coupling and no counterpoise correction. The second continuum is C-PCM, with 1.2 times the van der Waals radii (1.32 Å for H, and at least 2.4 Å for metals) and no surface tensions. The values in a vacuum are on the same structures. There most ions with two or more negative charges don't bind their last electrons, which only the basis holds in. CCSD(T) is a composite estimate of its basis limit in a vacuum, with ωB97M-V's solvation energy added: Hartree–Fock in quadruple zeta, MP2's correlation extrapolated from triple and quadruple zeta (both by PySCF), and Psi4's DLPNO-CCSD(T) less its local MP2 in triple zeta, with its normal cut-offs, but for a tight one on pairs and looser ones on triples. The bases are jun-cc-pV(n+d)Z for H, B to F and Al to Cl, cc-pwCVnZ for the d block, and aug-cc-pwCVnZ less its highest diffuse shell for the heavier p block, with core potentials from Cu on. The d block's outer cores and the heavier p block's d shells are correlated, and other cores are frozen. On 14 small reactions of ours, the local approximation was 0.014 eV (0.6% of their mean size) from canonical CCSD(T) on average, and at most 0.04 eV (3%), and bound every complex a little too weakly.", "charges_and_bond_orders": "Charges, Wiberg's bond orders (both in intrinsic atomic orbitals) and frontier levels are ωB97M-V's in SMD. Atoms are numbered by their lines in that point's own structure, and angles are in degrees.", "free_energies": "A free energy adds to each method's energy the zero-point and thermal terms of a rigid rotor and harmonic oscillator, with Grimme's free-rotor entropy for soft modes, at 1 mol/L. Each state is the lowest arrangement that was found for it, with no symmetry number or entropy of conformers, so values are for one bond. Changes of conformer and of hydrogen bonds, the moves of protons away from an intermediate's centre or within the reactants' and products' complexes, and a metal's uptake of water are all taken to be fast.", "barriers_and_rates": "The barrier is the largest rise in free energy along the path, from the separate reactants, their complex, or any intermediate that is reached before that rise's top. B3LYP-D4, with estimated thermal terms, judges which minima off the path are so reached. But where such a minimum seemed deep enough to raise the barrier, and its way in lay within about 30 kJ/mol of that top, ωB97M-V at 25 °C settles it for all methods. Every method's barrier is along the path that is lowest by ωB97M-V, which needn't be its own lowest. Rates are Eyring's, with no tunnelling or recrossing. The continuum is that of pure water at 25 °C at every temperature, which is a rough stand-in for a hot or concentrated bath, and its own entropy is counted in the energy. Bringing molecules together costs a gas's entropy here, so a barrier from the separate reactants probably grows too fast with temperature, by roughly 15 kJ/mol in 100 K, and these rates give no reliable activation energy."}, "known_errors": "These calculations missed their check against measurements, in every method. On 31 measured rates of molecules in water, ωB97M-V's barriers are 13 kJ/mol (17%) off on average, which is over a hundredfold in rate. It orders 49 of 53 clearly different pairs of molecules' rates rightly, but its differences are about as far off as the measured ones are large. Against 19 etch rates of Si, Ge and their compounds, each taken as one site's barrier, it's 27 kJ/mol (30%) off, and orders only 16 of 21 clear pairs rightly, so it doesn't predict selectivities. Its 22 activation energies are 30 kJ/mol (51%) too low on average. No molecule tested an oxidation, fluoride's attack on Si, or any bond of Si or Ge but Si–O, and nothing tested HfO₂, ZrO₂, a low-k film or any III–V compound but AlN. For Si–Si and Si–H bonds, ωB97M-V's barriers are 4 kJ/mol (5%) off on average against five etch rates of silicon, in baths with no oxidant. Water's own path also runs in such a bath, so a barrier above water's doesn't mean that this etchant slows the step. In our own tests, three new searches in place of the one, with an earlier and less thorough way of following them up, moved 102 barriers by 4 kJ/mol (6%) on average, 13 of them by over 10, and by at most 26. Converging and vibrating the structures again in a triple-zeta basis on every atom moved 21 smaller cases' barriers by 1.2 kJ/mol (1.4%) on average, and by at most 4. The forces leave out the grid's response. Adding it, on a finer grid, moved 34 structures' free energies by 0.3 kJ/mol on average (0.4% of a typical barrier), and by at most 3.", "separate_reactants": {"about": "The zero of every level is the cluster alone at 1 mol/L, and the etchant together with its waters at 1 mol/L, each in the continuum.", "cluster": {"centre": "Si2", "centre's_charge": 1.69, "centre's_neighbours": [{"atoms": "Si2–Si5", "group": "Si(F)(F)(F), which leaves", "length_ang": 2.329, "bond_order": 0.83, "charge": 1.69}, {"atoms": "Si2–F1", "group": "F", "length_ang": 1.587, "bond_order": 0.66, "charge": -0.56, "hydrogen_bonds_accepted": 0, "angle_from_the_leaving_atom": 111}, {"atoms": "Si2–F3", "group": "F", "length_ang": 1.587, "bond_order": 0.66, "charge": -0.56, "hydrogen_bonds_accepted": 0, "angle_from_the_leaving_atom": 111}, {"atoms": "Si2–F4", "group": "F", "length_ang": 1.587, "bond_order": 0.66, "charge": -0.56, "hydrogen_bonds_accepted": 0, "angle_from_the_leaving_atom": 111}], "highest_filled_eV": -12.473, "lowest_empty_eV": 0.838, "imaginary_modes_counted_as_real_per_cm": ["28i"]}, "etchant_with_its_waters": {"molecules": "OH⁻ + 3 H₂O", "highest_filled_eV": -9.85}}, "mechanism": "associative: the centre takes a new group, and the bond breaks afterwards", "lowest_path_found": [{"point": "the reactants' complex", "molecules": "Si₂F₆ + OH⁻ + 3 H₂O", "free_energy_at_25_C_kJ_per_mol": {"ωB97M-V": 32.0, "PBE0-D3(BJ)": 41.4, "r²SCAN-D4": 33.4, "LC-ωPBE-D3(BJ)": 39.4, "ωB97M-V in C-PCM": 45.7}, "energy_without_thermal_terms_by_ωB97M-V_kJ_per_mol": -28.4, "centre": "Si2", "centre's_charge": 1.64, "centre's_neighbours": [{"atoms": "Si2–Si5", "group": "Si(F)(F)(F), which leaves", "length_ang": 2.311, "bond_order": 0.83, "charge": 1.65}, {"atoms": "Si2–F1", "group": "F", "length_ang": 1.597, "bond_order": 0.64, "charge": -0.57, "hydrogen_bonds_accepted": 0, "angle_from_the_leaving_atom": 109}, {"atoms": "Si2–F3", "group": "F", "length_ang": 1.588, "bond_order": 0.66, "charge": -0.56, "hydrogen_bonds_accepted": 0, "angle_from_the_leaving_atom": 113}, {"atoms": "Si2–F4", "group": "F", "length_ang": 1.589, "bond_order": 0.65, "charge": -0.56, "hydrogen_bonds_accepted": 0, "angle_from_the_leaving_atom": 112}]}, {"point": "saddle 1", "what": "Between the two ends of its descents, Si2–O9 forms and H16 moves from O9 to O11.", "unstable_mode_per_cm": "59i", "that_mode_mostly_changes": ["Si2–O9"], "free_energy_at_25_C_kJ_per_mol": {"ωB97M-V": 35.5, "PBE0-D3(BJ)": 47.3, "r²SCAN-D4": 36.6, "LC-ωPBE-D3(BJ)": 46.2, "ωB97M-V in C-PCM": 44.4}, "energy_without_thermal_terms_by_ωB97M-V_kJ_per_mol": -27.5, "centre": "Si2", "centre's_charge": 1.64, "centre's_neighbours": [{"atoms": "Si2–Si5", "group": "Si(F)(F)(F), which leaves", "length_ang": 2.315, "bond_order": 0.83, "charge": 1.63}, {"atoms": "Si2–F1", "group": "F", "length_ang": 1.595, "bond_order": 0.64, "charge": -0.57, "hydrogen_bonds_accepted": 0, "angle_from_the_leaving_atom": 106}, {"atoms": "Si2–F3", "group": "F", "length_ang": 1.588, "bond_order": 0.65, "charge": -0.56, "hydrogen_bonds_accepted": 0, "angle_from_the_leaving_atom": 109}, {"atoms": "Si2–F4", "group": "F", "length_ang": 1.589, "bond_order": 0.65, "charge": -0.56, "hydrogen_bonds_accepted": 0, "angle_from_the_leaving_atom": 108}, {"atoms": "Si2–O9", "group": "OH₂", "length_ang": 2.856, "bond_order": 0.08, "charge": -0.85, "hydrogen_bonds_accepted": 0, "angle_from_the_leaving_atom": 179}], "other_changing_bonds": [{"atoms": "O9–H16", "length_ang": 1.032, "bond_order": 0.65}, {"atoms": "O11–H16", "length_ang": 1.536, "bond_order": 0.21}], "other_imaginary_modes_counted_as_real_per_cm": ["12i"]}, {"point": "intermediate 1", "what": "an adduct", "molecules": "Si₂HOF₆⁻ + 3 H₂O", "free_energy_at_25_C_kJ_per_mol": {"ωB97M-V": -118.5, "PBE0-D3(BJ)": -107.7, "r²SCAN-D4": -110.6, "LC-ωPBE-D3(BJ)": -111.5, "ωB97M-V in C-PCM": -121.7}, "energy_without_thermal_terms_by_ωB97M-V_kJ_per_mol": -196.8, "centre": "Si2", "centre's_charge": 1.64, "centre's_neighbours": [{"atoms": "Si2–Si5", "group": "Si(F)(F)(F), which leaves", "length_ang": 2.348, "bond_order": 0.78, "charge": 1.53}, {"atoms": "Si2–F1", "group": "F", "length_ang": 1.702, "bond_order": 0.48, "charge": -0.65, "hydrogen_bonds_accepted": 0, "angle_from_the_leaving_atom": 89}, {"atoms": "Si2–F3", "group": "F", "length_ang": 1.642, "bond_order": 0.59, "charge": -0.6, "hydrogen_bonds_accepted": 0, "angle_from_the_leaving_atom": 122}, {"atoms": "Si2–F4", "group": "F", "length_ang": 1.719, "bond_order": 0.47, "charge": -0.65, "hydrogen_bonds_accepted": 0, "angle_from_the_leaving_atom": 85}, {"atoms": "Si2–O9", "group": "OH", "length_ang": 1.655, "bond_order": 0.72, "charge": -0.91, "hydrogen_bonds_accepted": 1, "angle_from_the_leaving_atom": 120}]}, {"point": "saddle 2", "what": "Between the two ends of its descents, Si2–Si5 breaks.", "unstable_mode_per_cm": "39i", "that_mode_mostly_changes": ["Si2–Si5"], "free_energy_at_25_C_kJ_per_mol": {"ωB97M-V": -86.0, "PBE0-D3(BJ)": -63.8, "r²SCAN-D4": -61.6, "LC-ωPBE-D3(BJ)": -55.6, "ωB97M-V in C-PCM": -91.7}, "energy_without_thermal_terms_by_ωB97M-V_kJ_per_mol": -157.5, "centre": "Si2", "centre's_charge": 2.04, "centre's_neighbours": [{"atoms": "Si2–Si5", "group": "Si(F)(F)(F), which leaves", "length_ang": 3.319, "bond_order": 0.18, "charge": 1.04}, {"atoms": "Si2–F1", "group": "F", "length_ang": 1.611, "bond_order": 0.61, "charge": -0.59, "hydrogen_bonds_accepted": 0, "angle_from_the_leaving_atom": 170}, {"atoms": "Si2–F3", "group": "F", "length_ang": 1.598, "bond_order": 0.62, "charge": -0.57, "hydrogen_bonds_accepted": 0, "angle_from_the_leaving_atom": 74}, {"atoms": "Si2–F4", "group": "F", "length_ang": 1.597, "bond_order": 0.63, "charge": -0.57, "hydrogen_bonds_accepted": 0, "angle_from_the_leaving_atom": 74}, {"atoms": "Si2–O10", "group": "OH", "length_ang": 1.581, "bond_order": 0.87, "charge": -0.94, "hydrogen_bonds_accepted": 0, "angle_from_the_leaving_atom": 86}]}, {"point": "intermediate 2", "what": "an intermediate with the bond broken and a new group on the centre", "molecules": "SiHOF₃ + SiF₃⁻ + 3 H₂O", "free_energy_at_25_C_kJ_per_mol": {"ωB97M-V": -96.7, "PBE0-D3(BJ)": -72.5, "r²SCAN-D4": -76.7, "LC-ωPBE-D3(BJ)": -61.9, "ωB97M-V in C-PCM": -98.4}, "energy_without_thermal_terms_by_ωB97M-V_kJ_per_mol": -170.5, "centre": "Si2", "centre's_charge": 2.11, "centre's_neighbours": [{"atoms": "Si2–Si5", "group": "Si(F)(F)(F), which leaves", "length_ang": 4.443, "bond_order": 0, "charge": 0.95}, {"atoms": "Si2–F1", "group": "F", "length_ang": 1.596, "bond_order": 0.64, "charge": -0.58, "hydrogen_bonds_accepted": 0, "angle_from_the_leaving_atom": 164}, {"atoms": "Si2–F3", "group": "F", "length_ang": 1.589, "bond_order": 0.65, "charge": -0.57, "hydrogen_bonds_accepted": 0, "angle_from_the_leaving_atom": 83}, {"atoms": "Si2–F4", "group": "F", "length_ang": 1.589, "bond_order": 0.65, "charge": -0.57, "hydrogen_bonds_accepted": 0, "angle_from_the_leaving_atom": 59}, {"atoms": "Si2–O9", "group": "OH", "length_ang": 1.581, "bond_order": 0.86, "charge": -0.94, "hydrogen_bonds_accepted": 1, "angle_from_the_leaving_atom": 79}]}, {"point": "saddle 3", "what": "Between the two ends of its descents, Si2–O10 forms.", "unstable_mode_per_cm": "28i", "that_mode_mostly_changes": ["Si2–O10"], "free_energy_at_25_C_kJ_per_mol": {"ωB97M-V": -89.4, "PBE0-D3(BJ)": -60.7, "r²SCAN-D4": -63.6, "LC-ωPBE-D3(BJ)": -52.9, "ωB97M-V in C-PCM": -93.1}, "energy_without_thermal_terms_by_ωB97M-V_kJ_per_mol": -162.5, "centre": "Si2", "centre's_charge": 2.1, "centre's_neighbours": [{"atoms": "Si2–Si5", "group": "Si(F)(F)(F), which leaves", "length_ang": 5.115, "bond_order": 0, "charge": 0.96}, {"atoms": "Si2–F1", "group": "F", "length_ang": 1.602, "bond_order": 0.63, "charge": -0.59, "hydrogen_bonds_accepted": 0, "angle_from_the_leaving_atom": 127}, {"atoms": "Si2–F3", "group": "F", "length_ang": 1.591, "bond_order": 0.64, "charge": -0.57, "hydrogen_bonds_accepted": 0, "angle_from_the_leaving_atom": 48}, {"atoms": "Si2–F4", "group": "F", "length_ang": 1.592, "bond_order": 0.64, "charge": -0.57, "hydrogen_bonds_accepted": 0, "angle_from_the_leaving_atom": 126}, {"atoms": "Si2–O9", "group": "OH", "length_ang": 1.585, "bond_order": 0.86, "charge": -0.93, "hydrogen_bonds_accepted": 0, "angle_from_the_leaving_atom": 71}, {"atoms": "Si2–O10", "group": "OH₂", "length_ang": 2.83, "bond_order": 0.08, "charge": -0.81, "hydrogen_bonds_accepted": 0, "angle_from_the_leaving_atom": 54}]}, {"point": "intermediate 3", "what": "an intermediate with the bond broken and a new group on the centre", "molecules": "SiH₃O₂F₃ + SiF₃⁻ + 2 H₂O", "free_energy_at_25_C_kJ_per_mol": {"ωB97M-V": -100.3, "PBE0-D3(BJ)": -72.3, "r²SCAN-D4": -75.1, "LC-ωPBE-D3(BJ)": -65.2, "ωB97M-V in C-PCM": -101.1}, "energy_without_thermal_terms_by_ωB97M-V_kJ_per_mol": -185.5, "centre": "Si2", "centre's_charge": 2.03, "centre's_neighbours": [{"atoms": "Si2–Si5", "group": "Si(F)(F)(F), which leaves", "length_ang": 5.453, "bond_order": 0, "charge": 0.97}, {"atoms": "Si2–F1", "group": "F", "length_ang": 1.629, "bond_order": 0.59, "charge": -0.6, "hydrogen_bonds_accepted": 0, "angle_from_the_leaving_atom": 114}, {"atoms": "Si2–F3", "group": "F", "length_ang": 1.666, "bond_order": 0.55, "charge": -0.63, "hydrogen_bonds_accepted": 0, "angle_from_the_leaving_atom": 154}, {"atoms": "Si2–F4", "group": "F", "length_ang": 1.63, "bond_order": 0.59, "charge": -0.6, "hydrogen_bonds_accepted": 0, "angle_from_the_leaving_atom": 76}, {"atoms": "Si2–O9", "group": "OH₂", "length_ang": 1.886, "bond_order": 0.41, "charge": -0.72, "hydrogen_bonds_accepted": 0, "angle_from_the_leaving_atom": 30}, {"atoms": "Si2–O10", "group": "OH", "length_ang": 1.63, "bond_order": 0.78, "charge": -0.94, "hydrogen_bonds_accepted": 0, "angle_from_the_leaving_atom": 75}]}, {"point": "saddle 4", "what": "Between the two ends of its descents, Si5–O11 forms, H13 moves from O9 to O11 and H17 moves from O11 to Si5.", "unstable_mode_per_cm": "618i", "that_mode_mostly_changes": ["Si5–H17", "O11–H17"], "free_energy_at_25_C_kJ_per_mol": {"ωB97M-V": -104.2, "PBE0-D3(BJ)": -90.2, "r²SCAN-D4": -96.7, "LC-ωPBE-D3(BJ)": -87.2, "ωB97M-V in C-PCM": -105.5}, "energy_without_thermal_terms_by_ωB97M-V_kJ_per_mol": -168.3, "note": "By ωB97M-V, with the thermal terms, it lies under a neighbouring minimum, and so is no barrier from that side.", "centre": "Si2", "centre's_charge": 2.0, "centre's_neighbours": [{"atoms": "Si2–Si5", "group": "Si(F)(F)(F), which leaves", "length_ang": 5.942, "bond_order": 0, "charge": 1.28}, {"atoms": "Si2–F1", "group": "F", "length_ang": 1.694, "bond_order": 0.5, "charge": -0.66, "hydrogen_bonds_accepted": 0, "angle_from_the_leaving_atom": 84}, {"atoms": "Si2–F3", "group": "F", "length_ang": 1.646, "bond_order": 0.58, "charge": -0.61, "hydrogen_bonds_accepted": 0, "angle_from_the_leaving_atom": 125}, {"atoms": "Si2–F4", "group": "F", "length_ang": 1.715, "bond_order": 0.5, "charge": -0.66, "hydrogen_bonds_accepted": 0, "angle_from_the_leaving_atom": 96}, {"atoms": "Si2–O9", "group": "OH", "length_ang": 1.675, "bond_order": 0.67, "charge": -0.86, "hydrogen_bonds_accepted": 1, "angle_from_the_leaving_atom": 9}, {"atoms": "Si2–O12", "group": "OH", "length_ang": 1.669, "bond_order": 0.71, "charge": -0.93, "hydrogen_bonds_accepted": 0, "angle_from_the_leaving_atom": 116}], "other_changing_bonds": [{"atoms": "Si5–O11", "length_ang": 3.058, "bond_order": 0.14}, {"atoms": "Si5–H17", "length_ang": 1.906, "bond_order": 0.46}, {"atoms": "O9–H13", "length_ang": 1.467, "bond_order": 0.21}, {"atoms": "O11–H13", "length_ang": 1.047, "bond_order": 0.62}, {"atoms": "O11–H17", "length_ang": 1.155, "bond_order": 0.43}]}, {"point": "the products' complex", "molecules": "SiH₂O₂F₃⁻ + SiHF₃ + 2 H₂O", "free_energy_at_25_C_kJ_per_mol": {"ωB97M-V": -222.4, "PBE0-D3(BJ)": -191.4, "r²SCAN-D4": -210.7, "LC-ωPBE-D3(BJ)": -202.7, "ωB97M-V in C-PCM": -223.4}, "energy_without_thermal_terms_by_ωB97M-V_kJ_per_mol": -298.2, "centre": "Si2", "centre's_charge": 2.0, "centre's_neighbours": [{"atoms": "Si2–Si5", "group": "SiH(F)(F)(F), which leaves", "length_ang": 4.229, "bond_order": 0, "charge": 1.86}, {"atoms": "Si2–F1", "group": "F", "length_ang": 1.705, "bond_order": 0.48, "charge": -0.61, "hydrogen_bonds_accepted": 0}, {"atoms": "Si2–F3", "group": "F", "length_ang": 1.641, "bond_order": 0.59, "charge": -0.6, "hydrogen_bonds_accepted": 0}, {"atoms": "Si2–F4", "group": "F", "length_ang": 1.711, "bond_order": 0.51, "charge": -0.65, "hydrogen_bonds_accepted": 0}, {"atoms": "Si2–O9", "group": "OH", "length_ang": 1.674, "bond_order": 0.69, "charge": -0.89, "hydrogen_bonds_accepted": 1}, {"atoms": "Si2–O10", "group": "OH", "length_ang": 1.673, "bond_order": 0.69, "charge": -0.9, "hydrogen_bonds_accepted": 1}]}], "barrier": {"at_25_C_kJ_per_mol": {"ωB97M-V": 35.5, "PBE0-D3(BJ)": 47.3, "r²SCAN-D4": 49.1, "LC-ωPBE-D3(BJ)": 58.6, "ωB97M-V in C-PCM": 45.7}, "range_over_the_methods_kJ_per_mol": 23.1, "that_range_as_percent_of_ωB97M-V's_barrier": 65, "by_ωB97M-V_it_runs": "from the separate reactants to saddle 1", "its_parts_by_ωB97M-V_kJ_per_mol": {"energy_in_a_vacuum": -1.4, "the_continuum": -26.1, "zero_point_energy": 7.6, "thermal_enthalpy": -0.4, "minus_T_times_entropy": 55.8}, "the_same_rise_by_the_structures'_B3LYP-D4_kJ_per_mol": 33.5}, "rates": [{"celsius": 25, "barrier_by_ωB97M-V_kJ_per_mol": 35.5, "log10_of_the_rate_per_second_with_1_mol_per_L_of_etchant": {"ωB97M-V": 6.6, "PBE0-D3(BJ)": 4.5, "r²SCAN-D4": 4.2, "LC-ωPBE-D3(BJ)": 2.5, "ωB97M-V in C-PCM": 4.8}, "log10_of_the_dilute_rate_constant_from_the_separate_reactants_by_ωB97M-V_L_per_mol_s": 6.6}, {"celsius": 80, "barrier_by_ωB97M-V_kJ_per_mol": 45.6, "log10_of_the_rate_per_second_with_1_mol_per_L_of_etchant": {"ωB97M-V": 6.1, "PBE0-D3(BJ)": 4.4, "r²SCAN-D4": 5.6, "LC-ωPBE-D3(BJ)": 4.2, "ωB97M-V in C-PCM": 4.7}}], "another_path": {"mechanism": "associative: the centre takes a new group, and the bond breaks afterwards", "points": ["the reactants' complex", "saddle 1", "intermediate 1", "saddle 2", "intermediate 2", {"point": "saddle 5", "what": "Between the two ends of its descents, H16 moves from O11 to Si5 and H17 moves from O9 to O11.", "unstable_mode_per_cm": "1095i", "that_mode_mostly_changes": ["O11–H16", "Si5–H16"], "free_energy_at_25_C_kJ_per_mol": {"ωB97M-V": -77.4, "PBE0-D3(BJ)": -70.2, "r²SCAN-D4": -76.8, "LC-ωPBE-D3(BJ)": -59.1, "ωB97M-V in C-PCM": -78.4}, "energy_without_thermal_terms_by_ωB97M-V_kJ_per_mol": -136.9, "centre": "Si2", "centre's_charge": 2.04, "centre's_neighbours": [{"atoms": "Si2–Si5", "group": "Si(F)(F)(F), which leaves", "length_ang": 4.285, "bond_order": 0, "charge": 1.33}, {"atoms": "Si2–F1", "group": "F", "length_ang": 1.609, "bond_order": 0.61, "charge": -0.59, "hydrogen_bonds_accepted": 0, "angle_from_the_leaving_atom": 87}, {"atoms": "Si2–F3", "group": "F", "length_ang": 1.617, "bond_order": 0.59, "charge": -0.58, "hydrogen_bonds_accepted": 1, "angle_from_the_leaving_atom": 57}, {"atoms": "Si2–F4", "group": "F", "length_ang": 1.609, "bond_order": 0.62, "charge": -0.59, "hydrogen_bonds_accepted": 0, "angle_from_the_leaving_atom": 159}, {"atoms": "Si2–O9", "group": "O", "length_ang": 1.548, "bond_order": 1.1, "charge": -1.11, "hydrogen_bonds_accepted": 1, "angle_from_the_leaving_atom": 74}], "other_changing_bonds": [{"atoms": "Si5–H16", "length_ang": 1.825, "bond_order": 0.54}, {"atoms": "O9–H17", "length_ang": 1.505, "bond_order": 0.19}, {"atoms": "O11–H16", "length_ang": 1.216, "bond_order": 0.37}, {"atoms": "O11–H17", "length_ang": 1.034, "bond_order": 0.64}]}, "the products' complex"], "barrier_at_25_C_kJ_per_mol": {"ωB97M-V": 41.1, "PBE0-D3(BJ)": 47.3, "r²SCAN-D4": 49.1, "LC-ωPBE-D3(BJ)": 55.9, "ωB97M-V in C-PCM": 45.7}}, "other_minima": [{"point": "intermediate 4", "what": "an adduct", "molecules": "Si₂H₃O₂F₆⁻ + 2 H₂O", "free_energy_at_25_C_kJ_per_mol": {"ωB97M-V": -110.5, "PBE0-D3(BJ)": -93.2, "r²SCAN-D4": -98.1, "LC-ωPBE-D3(BJ)": -101.2, "ωB97M-V in C-PCM": -116.8}, "energy_without_thermal_terms_by_ωB97M-V_kJ_per_mol": -190.6, "centre": "Si2", "centre's_charge": 1.62, "centre's_neighbours": [{"atoms": "Si2–Si5", "group": "Si(F)(F)(F), which leaves", "length_ang": 2.384, "bond_order": 0.75, "charge": 1.48}, {"atoms": "Si2–F1", "group": "F", "length_ang": 1.71, "bond_order": 0.48, "charge": -0.65, "hydrogen_bonds_accepted": 0, "angle_from_the_leaving_atom": 89}, {"atoms": "Si2–F3", "group": "F", "length_ang": 1.688, "bond_order": 0.5, "charge": -0.64, "hydrogen_bonds_accepted": 0, "angle_from_the_leaving_atom": 93}, {"atoms": "Si2–F4", "group": "F", "length_ang": 1.694, "bond_order": 0.48, "charge": -0.64, "hydrogen_bonds_accepted": 0, "angle_from_the_leaving_atom": 89}, {"atoms": "Si2–O9", "group": "OH", "length_ang": 1.724, "bond_order": 0.61, "charge": -0.89, "hydrogen_bonds_accepted": 1, "angle_from_the_leaving_atom": 171}, {"atoms": "Si2–O10", "group": "OH₂", "length_ang": 2.038, "bond_order": 0.3, "charge": -0.71, "hydrogen_bonds_accepted": 0, "angle_from_the_leaving_atom": 81}]}], "net_reaction": {"about": "That bond's reaction with the neutral reagent, between separate molecules in the continuum with no explicit water, each at 1 mol/L but for water, which is pure. Against eight measured equilibria, ωB97M-V's net reactions are 28 kJ/mol (109%) too favourable for the four in which HF replaces a borate's OH, and 6 (47%) off on average for the rest.", "smiles": "F[Si](F)(F)[Si](F)(F)F + O >> F[SiH](F)F + O[Si](F)(F)F", "free_energy_at_25_C_kJ_per_mol": {"ωB97M-V": -155.3, "PBE0-D3(BJ)": -138.2, "r²SCAN-D4": -151.1, "LC-ωPBE-D3(BJ)": -141.4, "CCSD(T)": -155.6, "ωB97M-V in C-PCM": -159.3}, "energy_without_thermal_terms_by_ωB97M-V_kJ_per_mol": -138.2}, "other_saddles_or_held_points": {"about": "These are the structures' own B3LYP-D4 energies, with no thermal terms, above the reactants' complex. None is on the paths above.", "list": [{"between": ["intermediate 4", "intermediate 1"], "is_a_saddle": true, "energy_kJ_per_mol": -154.5, "changing_bonds_ang": ["Si–O 2.44"]}, {"between": ["the products' complex", "an intermediate with the bond broken and a new group on the centre"], "is_a_saddle": true, "energy_kJ_per_mol": -145.8, "changing_bonds_ang": ["Si–H 1.89", "O–H 1.17"]}, {"between": ["intermediate 2", "an intermediate with the bond broken and a new group on the centre"], "is_a_saddle": true, "energy_kJ_per_mol": -125.5, "changing_bonds_ang": ["O–H 1.19", "O–H 1.22"]}, {"between": ["an intermediate with the bond broken and a new group on the centre", "a side reaction's product"], "is_a_saddle": true, "energy_kJ_per_mol": -122.5, "changing_bonds_ang": ["Si–H 1.86", "O–H 1.19"]}, {"between": ["intermediate 4", "intermediate 3"], "is_a_saddle": true, "energy_kJ_per_mol": -120.7, "changing_bonds_ang": ["Si–Si 3.15"]}, {"between": ["intermediate 4", "an intermediate with the bond broken and a new group on the centre"], "is_a_saddle": true, "energy_kJ_per_mol": -105.8, "changing_bonds_ang": ["Si–Si 3.12", "O–H 1.10", "O–H 1.36"]}]}, "starts_in_the_search": 7045, "doubts": ["Some of these results are doubtful; see the notes after them."], "series": ["SiF₃ bound to a substituted Si, in which what changes is the group that leaves", "SiF₃–SiF₃ with each etchant"], "structures_ang": {"the separate cluster": ["F 0.834 2.094 0.349", "Si 0.911 0.518 0.508", "F 0.963 0.189 2.059", "F 2.277 0.031 -0.137", "Si -0.911 -0.517 -0.508", "F -0.817 -2.096 -0.377", "F -0.982 -0.163 -2.053", "F -2.276 -0.056 0.158"], "the reactants' complex": ["F -1.146 -2.303 -0.956", "Si -0.698 -1.107 0.002", "F -1.345 0.203 -0.620", "F 0.886 -1.038 -0.108", "Si -1.410 -1.550 2.155", "F -2.467 -0.522 2.757", "F -2.206 -2.942 2.138", "F -0.242 -1.798 3.209", "O 0.426 -0.659 -3.391", "O -0.101 0.708 1.920", "O 1.526 1.400 -2.308", "O 0.989 2.684 -0.110", "H 0.945 -1.420 -3.095", "H -0.653 1.401 2.318", "H 0.701 0.674 2.467", "H 0.888 0.158 -2.971", "H 2.048 1.918 -2.936", "H 0.651 2.007 0.499", "H 1.206 2.184 -0.973"], "saddle 1": ["F -1.033 -2.305 -1.268", "Si -0.566 -1.161 -0.259", "F -1.394 0.166 -0.536", "F 1.010 -0.986 -0.353", "Si -1.076 -1.917 1.869", "F -2.230 -1.130 2.642", "F -1.678 -3.403 1.740", "F 0.167 -2.120 2.851", "O 0.009 -0.218 -2.893", "O -0.040 0.506 1.952", "O 1.122 2.015 -2.285", "O 1.623 2.322 0.249", "H 0.704 -0.753 -3.301", "H -0.721 1.141 2.231", "H 0.604 0.497 2.678", "H 0.460 0.685 -2.677", "H 0.598 2.752 -2.631", "H 1.045 1.705 0.729", "H 1.396 2.201 -0.739"], "intermediate 1": ["F -2.581 -0.305 -1.028", "Si -1.038 -1.015 -1.138", "F -1.567 -1.978 -2.358", "F 0.446 -1.882 -1.113", "Si -1.205 -1.645 1.117", "F -1.546 -3.206 1.354", "F 0.159 -1.439 1.965", "F -2.305 -0.880 2.015", "O -0.340 0.428 -1.548", "O 2.369 0.641 -1.327", "O -0.522 2.233 0.574", "O 1.833 1.017 1.356", "H 1.577 0.144 1.696", "H 2.711 1.475 -1.682", "H 0.651 0.446 -1.584", "H -1.313 2.029 1.095", "H -0.593 1.672 -0.231", "H 2.292 0.789 -0.351", "H 0.973 1.474 1.191"], "saddle 2": ["F 1.744 -4.014 0.238", "Si 0.766 -2.741 0.095", "F 0.189 -2.970 -1.377", "F -0.348 -3.098 1.182", "Si -1.674 -0.527 -0.308", "F -2.274 0.520 0.894", "F -3.154 -1.237 -0.656", "F -1.746 0.629 -1.556", "O 1.534 1.037 0.411", "O 1.713 -1.501 0.355", "O -0.300 1.896 2.293", "O 0.603 2.053 -1.989", "H 1.242 1.424 -0.450", "H 1.527 -0.494 0.357", "H 1.080 1.691 -2.752", "H -0.453 2.854 2.272", "H -1.099 1.504 1.890", "H 0.905 1.388 1.087", "H -0.256 1.587 -1.987"], "intermediate 2": ["F -0.624 -0.230 -3.982", "Si -0.798 -0.383 -2.403", "F -2.234 0.237 -2.118", "F -0.875 -1.950 -2.149", "Si -1.289 -2.007 1.703", "F -1.507 -0.838 0.504", "F -0.588 -0.926 2.825", "F 0.213 -2.563 1.101", "O 0.369 0.364 -1.641", "O 1.900 -0.619 0.086", "O 1.205 1.111 2.069", "O -0.126 2.571 0.112", "H -1.080 2.644 0.265", "H 1.441 -1.424 0.403", "H 1.012 -0.077 -0.938", "H 0.686 1.692 1.465", "H 1.780 0.026 0.834", "H 0.549 0.492 2.442", "H -0.035 1.882 -0.578"], "saddle 3": ["F -1.882 2.405 2.870", "Si -0.926 2.070 1.629", "F -1.912 2.206 0.389", "F 0.096 3.290 1.612", "Si -1.989 -1.051 -2.281", "F -1.104 0.398 -2.461", "F -1.913 -1.072 -0.596", "F -0.622 -2.062 -2.492", "O -0.317 0.639 1.940", "O 0.627 1.726 -0.712", "O 1.695 -0.442 0.694", "O 1.208 -2.771 -0.563", "H 0.538 -2.559 -1.246", "H 1.208 1.006 -0.398", "H 0.018 1.285 -1.334", "H 1.535 -1.327 0.265", "H 0.454 0.205 1.457", "H 2.510 -0.527 1.212", "H 0.778 -3.419 0.016"], "intermediate 3": ["F 0.543 -0.112 -3.206", "Si 1.288 0.694 -2.003", "F 2.671 0.873 -2.914", "F 1.115 2.310 -1.880", "Si -1.789 1.403 2.443", "F -0.954 1.989 1.061", "F -0.511 0.378 2.923", "F -2.626 0.192 1.591", "O -0.399 0.636 -1.160", "O 2.036 -0.144 -0.822", "O 0.808 -1.378 1.279", "O -1.436 -1.563 -0.288", "H 1.363 -2.011 1.760", "H -0.537 1.206 -0.366", "H 0.421 -0.785 1.956", "H 1.537 -0.526 -0.061", "H -2.056 -1.132 0.332", "H -0.815 -0.265 -0.925", "H -0.657 -1.764 0.280"], "saddle 4": ["F -1.835 0.348 -2.523", "Si -0.827 -0.996 -2.300", "F -0.152 -0.725 -3.777", "F 0.223 -2.337 -2.096", "Si 0.694 1.776 2.730", "F 1.795 2.866 3.298", "F -0.224 1.596 4.089", "F 1.617 0.394 2.858", "O -0.147 -0.231 -0.974", "O 1.822 -1.295 0.547", "O -0.646 2.032 -0.006", "O -2.173 -1.978 -2.207", "H -0.478 1.096 -0.442", "H 1.697 -2.228 0.778", "H 1.798 -0.819 1.397", "H -1.608 2.122 0.126", "H -0.163 1.987 1.042", "H 0.566 -0.695 -0.464", "H -1.959 -2.913 -2.078"], "the products' complex": ["F -0.746 0.614 0.503", "Si 0.197 0.131 1.838", "F -0.909 0.812 2.840", "F 1.127 -0.327 3.198", "Si -2.370 0.486 -1.504", "F -2.175 -1.053 -1.153", "F -3.408 0.462 -2.727", "F -1.035 1.051 -2.167", "O 1.442 1.084 1.248", "O -0.010 -1.463 1.378", "O 1.928 0.756 -1.467", "O 1.153 -1.963 -1.189", "H 0.412 -2.095 1.979", "H -2.944 1.309 -0.459", "H 2.243 1.068 1.791", "H 1.137 1.110 -1.901", "H 0.702 -1.874 -0.325", "H 1.782 0.944 -0.511", "H 1.473 -1.052 -1.371"], "saddle 5": ["F 1.538 0.532 3.289", "Si 0.132 0.048 2.673", "F -0.198 1.210 1.597", "F -0.908 0.359 3.860", "Si 1.996 0.254 -1.180", "F 3.237 0.080 -2.245", "F 1.236 1.561 -1.861", "F 2.785 1.007 0.052", "O 0.098 -1.396 2.116", "O -1.549 1.653 -0.951", "O 0.092 -1.962 -0.356", "O -2.221 -0.996 -1.279", "H -0.720 1.787 -1.442", "H -1.263 1.627 -0.021", "H -2.377 -1.176 -2.219", "H 0.886 -1.126 -0.740", "H 0.058 -1.776 0.660", "H -2.030 -0.025 -1.228", "H -0.792 -1.661 -0.724"], "intermediate 4": ["F -0.457 1.737 1.698", "Si 0.324 1.158 0.291", "F 1.431 2.431 0.231", "F 0.885 0.415 -1.124", "Si -1.287 2.327 -1.021", "F -2.736 2.596 -0.321", "F -1.740 1.611 -2.416", "F -0.912 3.827 -1.548", "O 1.314 0.097 1.222", "O -1.154 -0.245 0.266", "O -0.438 -2.559 -0.747", "O 1.979 -2.371 0.445", "H 1.189 0.193 2.176", "H -0.911 -1.149 -0.117", "H -1.540 -0.402 1.143", "H -0.930 -3.311 -0.385", "H 0.473 -2.622 -0.355", "H 1.789 -1.436 0.738", "H 2.721 -2.299 -0.174"]}, "notes_on_the_results": {"doubts": ["For saddle 3: the surface is so flat that the vibrations don't confirm it as a saddle."]}, "run_times": ["search by a learned potential (OrbMol-v2) plus a model of solvation, 2 runs (11 to 19 atoms): 298 to 1,087 s each on 16 vCPUs (AMD EPYC, Intel Xeon).", "convergence of saddles, with the descents to their ends, by B3LYP-D4 in C-PCM water, in PySCF, 12 runs (19 atoms): 348 to 1,235 s each on 8 vCPUs (AMD EPYC, Intel Xeon).", "relaxation of the lowest candidates by B3LYP-D4 in C-PCM water, in PySCF, 6 runs (19 atoms): 269 to 454 s each on 8 vCPUs (AMD EPYC, Intel Xeon).", "vibrations by B3LYP-D4 in C-PCM water, in PySCF, 11 runs (19 atoms): 319 to 620 s each on 16 vCPUs (AMD EPYC, Intel Xeon).", "def2-TZVPD single points in PySCF, in four functionals in SMD water, and in ωB97M-V also in C-PCM and a vacuum, 18 runs (3 to 19 atoms): 18 to 744 s each on 4 vCPUs (AMD EPYC, Intel Xeon).", "search by a learned potential (OrbMol-v2) plus a model of solvation, 4 runs (3 to 8 atoms): 10 to 93 s each on 4 vCPUs (AMD EPYC).", "relaxation of the lowest candidates by B3LYP-D4 in C-PCM water, in PySCF, 5 runs (3 to 11 atoms): 16 to 108 s each on 4 vCPUs (AMD EPYC).", "vibrations by B3LYP-D4 in C-PCM water, in PySCF, 5 runs (3 to 11 atoms): 7 to 212 s each on 4 vCPUs (AMD EPYC, Intel Xeon)."]}